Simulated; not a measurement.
{"formula": "Sr7CaMn3Ti5O24", "space_group": "Cm", "property": "orbital make-up of the electronic states", "method": {"name": "r²SCAN+U (U = 1.7 eV on Mn and 1.4 eV on Ti), with Löwdin's projections of the states", "program": "our DFT code", "known_error": "In our tests on eleven compounds of Cr to Ni, VASP's U, which acts on other orbitals than our DFT code's, gave the d states 1 to 9 points more of the valence edge, in one made the lowest empty state another band's, and moved the d states' centre up by up to 0.4 eV and the anion's p down by up to 0.6 in the five where those were compared, while another choice of orbitals often changes a share by 10 to 60% of itself."}, "notes": ["Our DFT code projects the states on free atoms' orbitals, made orthogonal by Löwdin's method, and our own script averages over energy, so counts and shares are approximate.", "A shell's centre is the mean energy of the middle 80% of its filled states, over all its element's atoms, and its marks are the means around their 10% and 90% points. Its count includes its share of the bonds, so a formally empty shell has one too.", "What a shell has below the lowest energy that is counted, as in the 2s bands of N, O and F, is left out, so its count can be short.", "Energies are from the valence-band top, and states are counted down to −12 eV. A shell may have gaps between its marks, so its centre is a mean and needn't be a level. Weight in a distant band can pull a mark far out, and the centre too.", "The U lowers the filled states of the shell that it acts on and raises the empty ones, so these figures depend on its size.", "The shares of the highest filled and the lowest empty state are means over any states that are degenerate with them. Those within 0.3 eV can differ, since a flatter band nearby can outweigh that state.", "The rest of the states lies in shells that aren't named, such as most elements' outer s, or in no orbital, as between the atoms. Most metals' empty p shells aren't projected on, so their neighbours' counts and shares take in part of that weight.", "The empty d shells of Sr and Ca are projected on for the shares, and not for the counts.", "The d shells of Sr and Ca are wide enough to take in part of the neighbours' states, so their weight in the filled states can be too high.", "The remaining notes are on the crystal's structure and ground state.", "In our tests on oxides, the gap in r²SCAN with a U missed measured ones by 0.5 eV on average, and was about as often too wide as too narrow.", "r²SCAN+U can choose the wrong magnetic order, or give one to a crystal that really has none."], "values": {"filled_shells": {"Mn 3d": {"electrons_per_atom": 4.8, "centre_eV": -4.24, "lower_mark_eV": -5.4, "upper_mark_eV": -1.3}, "Ti 3d": {"electrons_per_atom": 1.9, "centre_eV": -3.42, "lower_mark_eV": -4.6, "upper_mark_eV": -1.7}, "O 2p": {"electrons_per_atom": 5.1, "centre_eV": -2.35, "lower_mark_eV": -4.5, "upper_mark_eV": -0.6}}, "shares_within_0.3_eV_of_the_valence_band_top_percent": {"O 2p": 97, "Sr 4d": 2, "the rest": 1}, "shares_within_0.3_eV_of_the_conduction_band_bottom_percent": {"Mn 3d": 72, "O 2p": 17, "Ti 3d": 2, "the rest": 9}, "shares_of_the_highest_filled_state_percent": {"O 2p": 98, "Sr 4d": 1, "the rest": 1}, "shares_of_the_lowest_empty_state_percent": {"Mn 3d": 77, "O 2p": 12, "Ti 3d": 1, "the rest": 10}}, "structure": {"cell": {"a": 10.941, "b": 10.918, "c": 7.707, "beta": 90.02}, "sites": [["Sr", "2a", 0, 0, 0], ["Sr", "2a", -0.0009, 0, 0.4917], ["Sr", "2a", 0.4951, 0, 0.4925], ["Sr", "4b", 0.2473, 0.2485, -0.0001], ["Sr", "4b", 0.2464, 0.2488, 0.4918], ["Ca", "2a", 0.4921, 0, 0.0075], ["Mn", "2a", 0.2475, 0, 0.2455], ["Mn", "4b", 0.4969, 0.2492, 0.2454], ["Ti", "2a", 0.2476, 0, 0.7474], ["Ti", "2a", 0.7456, 0, 0.2455], ["Ti", "2a", 0.7456, 0, 0.747], ["Ti", "4b", 0.497, 0.2489, 0.7476], ["O", "2a", 0.2579, 0, 0.4901], ["O", "2a", 0.2378, 0, 1.001], ["O", "2a", 0.7238, 0, 0.9967], ["O", "2a", 0.7628, 0, 0.4934], ["O", "4b", 0.1196, 0.3731, 0.2622], ["O", "4b", 0.1226, 0.3741, 0.7265], ["O", "4b", 0.1231, 0.125, 0.2562], ["O", "4b", 0.1231, 0.1251, 0.7368], ["O", "4b", 0.3725, 0.3747, 0.7638], ["O", "4b", 0.3738, 0.1233, 0.7583], ["O", "4b", 0.3738, 0.3727, 0.2273], ["O", "4b", 0.3748, 0.1223, 0.2289], ["O", "4b", 0.511, 0.2437, 1.0004], ["O", "4b", 0.4829, 0.253, 0.4901]], "relaxed_in": "r²SCAN+U (U = 1.7 eV on Mn and 1.4 eV on Ti)", "starting_structure": "a calculated one from the Materials Project"}, "ground_state": {"method": "r²SCAN+U", "program": "our DFT code", "energy_above_hull_meV_per_atom": 18, "magnetic_order": "antiferromagnetic"}, "run_times": {"this_property": ["Our DFT code, r²SCAN+U single point with density of states, 2 runs (80 atoms, 48 k-points, 196-point k-mesh for the density of states, spin-polarised): 19 to 20 min each on 16 vCPUs (AMD EPYC).", "Of these, the runs added for the analysis of the shells (methods run: r²SCAN+U) used 5.2 vCPU-hours.", "Of these, the runs added for the analysis of the band edges (methods run: r²SCAN+U) used 5.5 vCPU-hours.", "A calculation may also rest on runs that weren't added for it."]}}